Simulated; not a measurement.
{"formula": "SrAgZn", "space_group": "P-6m2", "property": "optical response and colour of a metal", "method": {"name": "r²SCAN", "program": "dft", "known_error": "In our tests on 21 metals, its reflectance near 633 nm missed the measured one by 4 percentage points in the median, but by 19 to 28 in copper, TiN and AuAl₂, and in an earlier test by 38 in VN."}, "notes": ["The spectrum is that of independent particles, without local fields or spin–orbit coupling. The free electrons' damping isn't calculated, but taken as 0.1 eV. The transitions between bands are smeared by 0.1 eV, and their lifetimes, which would smooth peaks and dips, are left out.", "A reflectance is a flat surface's at normal incidence, and the colour is that of its mirror reflection in daylight. They and ε are means over polarisations. The film is free-standing and has that mean ε, and the sunlight is AM1.5G. The sphere is far smaller than the wavelength, and a value for a range is a mean over photon energy. The dip is the lowest clear local minimum from 390 to 750 nm, and its place is only rough.", "r²SCAN puts the filled d bands of Ag too high, so any transitions from them begin too low, in a true metal by some tenths of an eV.", "The lowest plasmon is taken as the first energy at which ε₁ rises through zero with an ε₂ under 2, or under 5 if that zero is sharp. The strongest peak of energy loss can lie far higher."], "structure": {"cell": {"a": 4.591, "c": 4.265}, "sites": [["Sr", "1a", 0, 0, 0], ["Ag", "1d", "1/3", "2/3", 0.5], ["Zn", "1f", "2/3", "1/3", 0.5]], "relaxed_in": "r²SCAN", "starting_structure": "a calculated one from the Alexandria database"}, "values": {"unscreened_plasma_energy_of_free_electrons_eV": 5.68, "least_unscreened_plasma_energy_over_polarisations_eV": 4.69, "polarisation_of_plasmon_and_onset": "across c", "lowest_plasmon_eV": 4.41, "interband_onset_eV": null, "width_of_clear_window_above_plasmon_eV": 0.0, "reflectance_percent": {"450 nm": 72, "550 nm": 66, "633 nm": 63, "650 nm": 62}, "permittivity_at_633_nm": {"ε1": -11, "ε2": 9.9}, "dip_in_reflectance": {"wavelength_nm": 690, "reflectance_percent": 61}, "interband_ε2": {"0.5 eV": 62, "0.75 eV": 18, "1 eV": 8.6, "1.25 eV": 17, "1.5 eV": 17, "2 eV": 9.1, "3 eV": 3.3, "5 eV": 3.0}, "plasmonic_quality_−ε1/ε2_at_633_nm": 1.1, "colour_CIELAB": {"L*": 85, "a*": 0, "b*": -5, "C*": 5}, "sunlight_absorbed_by_an_opaque_piece_percent": 27, "daylight_through_a_10_nm_film_percent": 41, "width_of_hyperbolic_range_eV": 0.0, "absorption_of_a_small_sphere_in_water_um2_per_um3": {"400 to 700 nm": 23, "700 to 1350 nm": 8.7}, "mean_interband_ε2_from_800_to_2500_nm": 20}, "ground_state": {"method": "r²SCAN", "program": "dft", "energy_above_hull_meV_per_atom": 10, "magnetic_order": "none"}, "notes_on_the_results": {"notes": ["The free electrons' plasma energy is 5.68 eV (6.1 across c and 4.7 along c). The plasmon is given for light polarised across c, where the crystal conducts best. With the transitions between bands, the lowest plasmon lies at 4.41 eV, where that polarisation's ε₁ rises through zero and ε₂, with the free electrons' part, is 1.2. By axis, the lowest plasmons are: 4.41 eV across c and none under 8 eV (a zero at 1.79 eV is too damped) along c.", "Up to 8 eV, the mean ε₂ of the transitions between bands has local peaks of 19 at 1.4 eV and 3.7 at 5.3 eV. For light polarised across c, the ε₂ of the transitions between bands is already over 1 at 0.3 eV, the lowest energy that is looked at, so no onset is given. It is over 1 at the plasmon, so no clear window, in which it would stay under 1, opens there.", "At 633 nm, by axis, ε is −18 + 12i across c and 1.4 + 6.5i along c. Depending on the polarisation, it reflects 79% across c and 31% along c, a contrast of 47 points by the unrounded values.", "Between 0.5 and 5 eV, a small sphere of it in water absorbs with its most prominent peak at 3.44 eV, where its cross-section for each volume is 255 μm² per μm³ and ε is −3.5 + 1.1i for the polarisation that absorbs most. The sphere's plasmon needs ε₁ near −3.5 and a small ε₂.", "From 5.55 eV to 6.50 eV, ε₁ is negative for one polarisation and positive for another, and that is the widest of several such stretches. But to count as hyperbolic it has to be larger in size than ε₂ in both, and no such range is 0.05 eV wide. Within that stretch it comes nearest at 5.91 eV, where ε is −1.2 + 3.6i across c and 1.1 + 3.3i along c."]}, "run_times": {"this_property": ["r²SCAN single point with independent-particle optics (3 atoms, 10×10×10 k-mesh, 50 bands, k·p interpolation between the k-points): 39 s on 4 vCPUs (Intel Xeon)."]}}